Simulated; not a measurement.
{"molecule": "TiCl3(NH2)", "what": "How amidotrichlorotitanium ionises, takes up an electron and breaks into ions, in the gas", "formula": "H2Cl3NTi", "ligands": {"NH2": "amido"}, "about": "Each species is calculated as one molecule in vacuum, in its lowest form found. Molecules are chosen to fill series, and some have never been made.", "series": ["The ions of MCl3(NH2), in the gas", "The ions of TiCl3X, in the gas", "The ions of TiClₙ(NH2), in the gas", "The ions of TiCl₄₋ₙ(NH2)ₙ, in the gas", "Ions by the loss of Cl from MCl3(NH2), in the gas", "Ions by the loss of Cl from TiCl3X, in the gas", "Ions by the loss of Cl from TiClₙ(NH2), in the gas", "Ions by the loss of Cl from TiCl₄₋ₙ(NH2)ₙ, in the gas", "Ions by the loss of NH2 from MCl3(NH2), in the gas", "Ions by the loss of X from TiCl3X, in the gas", "Ions by the loss of NH2 from TiClₙ(NH2), in the gas", "Ions by the loss of NH2 from TiCl₄₋ₙ(NH2)ₙ, in the gas"], "method": {"program": "PySCF 2.15.1, with density fitting. Our own code converges most of its orbitals, by direct minimisation, moves the atoms, and does some of its sums in a faster order.", "structures": "Relaxed in ωB97X-D3(BJ) and def2-TZVP (def2-SVP on C and H past 12 atoms), with core potentials beyond Kr, and with diffuse s and p functions for an anion. Differences of its forces gave the harmonic vibrations. Hirshfeld's charges and spins rest on spherical, spin-restricted Hartree–Fock atoms in their ground configurations, with fractional fillings.", "search": "A neutral's shapes, conformers and spins were searched with the learned potential OrbMol-v2, and then with DFT. Each ion was relaxed in its likely spins, first in def2-SVP, from the neutral's structure, from forms that the potential proposed and, with up to 8 atoms, from stretched and bent ones. It's the lowest form that any start reached, even if its bonds changed. Other isomers weren't searched for, and may lie lower.", "energies": "Differences of single points on those structures, with all electrons and scalar relativity (X2C), in x2c-TZVPPall with diffuse s, p and d functions (on H, x2c-TZVPall with a diffuse s). Each electronic state is the lowest found in ωB97X-D3(BJ), and the other methods start from it. Open shells are unrestricted, and so is a singlet where that was found to lower it. The main method is ωB97M-V, whose VV10 term is added after convergence, and B2GP-PLYP is a double hybrid. Each species has the spin that is lowest in ωB97M-V, unless all three other functionals put another lower. PBE0, and r²SCAN more so, tend to spread a hole or an extra electron too widely, which makes such ions too stable. An anion counts only if it holds its electron, in ωB97M-V and at its own structure, since the energy of one that doesn't depends on the basis.", "CCSD(T)": "On BHandHLYP's determinant of the same state, in x2c-QZVPPall with diffuse s to f functions (on H, x2c-TZVPPall with diffuse s and p). The empty orbitals are cut to the natural ones with fillings over about 10⁻⁴, and MP2 adds the rest. The valence is correlated, with the outer core of groups 1 to 12 and the filled d shell of groups 13 and 14. It isn't extrapolated to a complete basis.", "shared_terms": "Every method's value includes the same spin–orbit shift, from two-component X2C with Boettger's screening, in a split-valence basis, with 30% exact and 70% non-collinear Slater exchange, whose spin part is scaled where a transition metal's spin would otherwise change. In tests that scaling itself lowered a state by up to 0.14 eV (2% of an ionisation energy), and which states had it isn't recorded. The shift can also miss much of a degenerate level's lowering, which matters most in small radicals of heavy metals. Adiabatic values and thresholds are for 0 K, with the same unscaled zero-point energies. Vertical ones have none. An affinity is positive where the anion lies below the neutral.", "neutrals_whose_search_was_refined_in_PBE0-D3(BJ)_in_dft": ["TiCl3(NH2)", "TiCl2(NH2)", "TiCl3", "NH2"]}, "checks_against_measurements": ["On 24 measured vertical ionisation energies of transition metals' compounds (d⁰ and d¹⁰ halides and oxides, metallocenes and two carbonyls), ωB97M-V is off by a mean of 0.22 eV (2.3%), which passes the limit of 5% that was set beforehand, as do its trends. It had no case like this one, so this counts as unchecked.", "On 23 measured adiabatic ionisation energies of transition metals' compounds (small oxides, carbonyls, Cp compounds and three monofluorides), ωB97M-V is off by a mean of 0.22 eV (2.9%), which passes the limit of 5% that was set beforehand, as do its trends. It had no case like this one, so this counts as unchecked.", "On 36 measured adiabatic electron affinities of transition metals' compounds (mostly oxides and carbonyls, with only two halides), ωB97M-V is off by a mean of 0.20 eV (9.8%), which passes the limit of 12% that was set beforehand, as do its trends. It had no case like this one, so this counts as unchecked.", "On 14 measured vertical detachment energies (two thirds of them of metal halides' closed-shell anions), ωB97M-V is off by a mean of 0.13 eV (2.7%), but that is too few to judge. It gave no value for 1 more. Its mean signed error is -2.0%, and its largest is 0.22 eV. Its differences between related molecules are 17% off, and 5 of the 5 that are clearly not zero have the right sign. The other methods' mean errors are PBE0-D3(BJ) 11.1% on 14, r²SCAN-D4 15.0% on 14, B2GP-PLYP-D3(BJ) 5.4% on 14, CCSD(T) 1.2% on 14.", "On 16 measured thresholds of dissociative ionisation (of halomethanes, three hydrides and three carbonyls), ωB97M-V is off by a mean of 0.25 eV (2.1%), which passes the limit of 3% that was set beforehand, as do its trends. It had no case like this one, so this counts as unchecked.", "Vertical affinities and the other thresholds have no check of their own."], "check_of_the_search": "120 of these molecules, of up to 25 atoms, were drawn at random and calculated again from other starts, with twice the search. Of 63 main-group ones, 59 kept their ionisation energies and adiabatic affinity within 0.05 eV (about 0.5% of an ionisation energy), and in 1 a value changed by over 0.2 eV or only one search found the ion. Of 57 with a transition metal, 54 kept their ionisation energies and adiabatic affinity within 0.05 eV (about 0.5% of an ionisation energy), and in none a value changed by over 0.2 eV or only one search found the ion.", "check_in_a_second_code": "Psi4 1.11 repeated ωB97M-V's single points for 56 small molecules drawn at random, from its own first guess and with no search for the electronic state. Of 99 adiabatic ionisation energies and affinities, 88 agree within 0.02 eV (about 0.2% of an ionisation energy, or 1% of an affinity), and 9 differ by over 0.1 eV. In 8 of those Psi4's total energies are the higher, as they would be if it stopped in a higher state. The median difference is 0.3 meV. ", "doubts": ["Some of these results are doubtful; see the notes after them."], "ionisation": {"vertical_ionisation_energy": {"eV": {"ωB97M-V": 10.54, "PBE0-D3(BJ)": 10.27, "r²SCAN-D4": 10.07, "B2GP-PLYP-D3(BJ)": 10.44, "CCSD(T)": 10.52}, "agreement": "They agree on its sign, and span 0.47 eV (4% of ωB97M-V's).", "of_which_eV": {"spin–orbit": 0.0}}, "adiabatic_ionisation_energy": {"eV": {"ωB97M-V": 9.87, "PBE0-D3(BJ)": 9.73, "r²SCAN-D4": 9.63, "B2GP-PLYP-D3(BJ)": 9.76, "CCSD(T)": 9.85}, "agreement": "They agree on its sign, and span 0.24 eV (2% of ωB97M-V's).", "of_which_eV": {"zero-point": -0.01, "spin–orbit": 0.0}}, "the_ion's_relaxation_from_the_neutral's_structure_in_ωB97M-V_eV": -0.65, "the_orbital_that_is_emptied_in_ωB97M-V": {"percent_on": {"N 2p": 67, "Cl 3p": 26, "Ti 3d": 6}, "rms_radius_Å": 1.8, "without_that_electron_it_is_a": "doublet"}}, "attachment": {"vertical_electron_affinity": {"eV": {"ωB97M-V": 1.87, "PBE0-D3(BJ)": 1.7, "r²SCAN-D4": 1.33, "B2GP-PLYP-D3(BJ)": 1.52, "CCSD(T)": 1.62}, "agreement": "They agree on its sign, and span 0.54 eV (29% of ωB97M-V's).", "of_which_eV": {"spin–orbit": 0.0}}, "adiabatic_electron_affinity": {"eV": {"ωB97M-V": 2.45, "PBE0-D3(BJ)": 2.21, "r²SCAN-D4": 1.86, "B2GP-PLYP-D3(BJ)": 2.06, "CCSD(T)": 2.14}, "agreement": "They agree on its sign, and span 0.59 eV (24% of ωB97M-V's).", "of_which_eV": {"zero-point": 0.04, "spin–orbit": 0.0}}, "anion's_vertical_detachment_energy": {"eV": {"ωB97M-V": 2.91, "PBE0-D3(BJ)": 2.66, "r²SCAN-D4": 2.21, "B2GP-PLYP-D3(BJ)": 2.46, "CCSD(T)": 2.56}, "agreement": "They agree on its sign, and span 0.70 eV (24% of ωB97M-V's).", "of_which_eV": {"spin–orbit": 0.0}}, "the_ion's_relaxation_from_the_neutral's_structure_in_ωB97M-V_eV": -0.54, "the_extra_electron's_orbital_in_the_relaxed_anion_in_ωB97M-V": {"percent_on": {"Ti 3d": 77, "Cl 3p": 13, "beyond the free atoms' filled and partly filled shells": 8}, "rms_radius_Å": 1.3, "without_that_electron_it_is_a": "singlet"}}, "breaking": {"a_threshold_is": "The least energy that an electron has to bring, for two parts at rest in their lowest forms. An ion can appear later than that, since no barrier or rate of breaking is calculated, and attachment happens only at the molecule's resonances, which aren't calculated either. A negative threshold means that the step gives out energy. To break a bond into neutrals or an ion pair, an electron usually has to excite the molecule first, which can take several eV more than the energy given. Only the breaks that are listed were calculated, and another, such as one within a ligand or the loss of H2 or HX, may need less.", "breaks": [{"parts": [{"species": "TiCl2(NH2)", "name": "amidodichlorotitanium", "spins": {"TiCl2(NH2)": "doublet", "TiCl2(NH2)⁺": "singlet", "TiCl2(NH2)⁻": "triplet"}, "in_ωB97M-V_eV": {"adiabatic ionisation energy": 8.26, "adiabatic electron affinity": 1.32}}, {"species": "Cl", "name": "chlorine atom", "spins": {"Cl": "doublet", "Cl⁺": "triplet", "Cl⁻": "singlet"}, "in_ωB97M-V_eV": {"adiabatic ionisation energy": 12.99, "adiabatic electron affinity": 3.59}}], "thresholds": [{"bond dissociation energy at 0 K": "TiCl3(NH2) → TiCl2(NH2) + Cl", "eV": {"ωB97M-V": 3.8, "PBE0-D3(BJ)": 3.95, "r²SCAN-D4": 4.27, "B2GP-PLYP-D3(BJ)": 4.13, "CCSD(T)": 4.11}, "agreement": "They agree on its sign, and span 0.47 eV (12% of ωB97M-V's).", "of_which_eV": {"zero-point": -0.05, "spin–orbit": -0.04}}, {"dissociative ionisation": "e⁻ + TiCl3(NH2) → TiCl2(NH2)⁺ + Cl + 2 e⁻", "eV": {"ωB97M-V": 12.06, "PBE0-D3(BJ)": 12.05, "r²SCAN-D4": 12.11, "B2GP-PLYP-D3(BJ)": 12.04, "CCSD(T)": 12.11}, "agreement": "They agree on its sign, and span 0.07 eV (1% of ωB97M-V's).", "of_which_eV": {"zero-point": -0.01, "spin–orbit": -0.04}, "dissociation_energy_of_TiCl3(NH2)⁺_into_these_in_ωB97M-V_eV": 2.18}, {"dissociative ionisation": "e⁻ + TiCl3(NH2) → TiCl2(NH2) + Cl⁺ + 2 e⁻", "eV": {"ωB97M-V": 16.78, "PBE0-D3(BJ)": 16.92, "r²SCAN-D4": 17.3, "B2GP-PLYP-D3(BJ)": 17.02, "CCSD(T)": 17.01}, "agreement": "They agree on its sign, and span 0.52 eV (3% of ωB97M-V's).", "of_which_eV": {"zero-point": -0.05, "spin–orbit": -0.01}, "dissociation_energy_of_TiCl3(NH2)⁺_into_these_in_ωB97M-V_eV": 6.91}, {"dissociative attachment": "e⁻ + TiCl3(NH2) → TiCl2(NH2)⁻ + Cl", "eV": {"ωB97M-V": 2.48, "PBE0-D3(BJ)": 2.72, "r²SCAN-D4": 3.19, "B2GP-PLYP-D3(BJ)": 2.96, "CCSD(T)": 2.95}, "agreement": "They agree on its sign, and span 0.71 eV (29% of ωB97M-V's).", "of_which_eV": {"zero-point": -0.09, "spin–orbit": -0.04}, "dissociation_energy_of_TiCl3(NH2)⁻_into_these_in_ωB97M-V_eV": 4.93}, {"dissociative attachment": "e⁻ + TiCl3(NH2) → TiCl2(NH2) + Cl⁻", "eV": {"ωB97M-V": 0.21, "PBE0-D3(BJ)": 0.43, "r²SCAN-D4": 0.7, "B2GP-PLYP-D3(BJ)": 0.63, "CCSD(T)": 0.59}, "agreement": "They agree on its sign, and span 0.49 eV (233% of ωB97M-V's).", "of_which_eV": {"zero-point": -0.05, "spin–orbit": 0.0}, "dissociation_energy_of_TiCl3(NH2)⁻_into_these_in_ωB97M-V_eV": 2.66}, {"ion pair": "e⁻ + TiCl3(NH2) → TiCl2(NH2)⁺ + Cl⁻ + e⁻", "eV": {"ωB97M-V": 8.47, "PBE0-D3(BJ)": 8.53, "r²SCAN-D4": 8.54, "B2GP-PLYP-D3(BJ)": 8.54, "CCSD(T)": 8.58}, "agreement": "They agree on its sign, and span 0.11 eV (1% of ωB97M-V's).", "of_which_eV": {"zero-point": -0.01, "spin–orbit": 0.0}}]}, {"parts": [{"species": "TiCl3", "name": "titanium trichloride", "spins": {"TiCl3": "doublet", "TiCl3⁺": "singlet", "TiCl3⁻": "triplet"}, "in_ωB97M-V_eV": {"adiabatic ionisation energy": 9.18, "adiabatic electron affinity": 2.18}}, {"species": "NH2", "name": "amino radical", "spins": {"NH2": "doublet", "NH2⁺": "triplet", "NH2⁻": "singlet"}, "in_ωB97M-V_eV": {"adiabatic ionisation energy": 11.11, "adiabatic electron affinity": 0.67}}], "thresholds": [{"bond dissociation energy at 0 K": "TiCl3(NH2) → TiCl3 + NH2", "eV": {"ωB97M-V": 3.2, "PBE0-D3(BJ)": 3.28, "r²SCAN-D4": 3.49, "B2GP-PLYP-D3(BJ)": 3.51, "CCSD(T)": 3.55}, "agreement": "They agree on its sign, and span 0.35 eV (11% of ωB97M-V's).", "of_which_eV": {"zero-point": -0.16, "spin–orbit": 0.0}}, {"dissociative ionisation": "e⁻ + TiCl3(NH2) → TiCl3⁺ + NH2 + 2 e⁻", "eV": {"ωB97M-V": 12.38, "PBE0-D3(BJ)": 12.26, "r²SCAN-D4": 12.16, "B2GP-PLYP-D3(BJ)": 12.27, "CCSD(T)": 12.4}, "agreement": "They agree on its sign, and span 0.24 eV (2% of ωB97M-V's).", "of_which_eV": {"zero-point": -0.14, "spin–orbit": 0.0}, "dissociation_energy_of_TiCl3(NH2)⁺_into_these_in_ωB97M-V_eV": 2.5}, {"dissociative ionisation": "e⁻ + TiCl3(NH2) → TiCl3 + NH2⁺ + 2 e⁻", "eV": {"ωB97M-V": 14.31, "PBE0-D3(BJ)": 14.37, "r²SCAN-D4": 14.58, "B2GP-PLYP-D3(BJ)": 14.59, "CCSD(T)": 14.67}, "agreement": "They agree on its sign, and span 0.36 eV (3% of ωB97M-V's).", "of_which_eV": {"zero-point": -0.22, "spin–orbit": 0.0}, "dissociation_energy_of_TiCl3(NH2)⁺_into_these_in_ωB97M-V_eV": 4.43}, {"dissociative attachment": "e⁻ + TiCl3(NH2) → TiCl3⁻ + NH2", "eV": {"ωB97M-V": 1.02, "PBE0-D3(BJ)": 1.24, "r²SCAN-D4": 1.66, "B2GP-PLYP-D3(BJ)": 1.51, "CCSD(T)": 1.59}, "agreement": "They agree on its sign, and span 0.64 eV (63% of ωB97M-V's).", "of_which_eV": {"zero-point": -0.19, "spin–orbit": 0.0}, "dissociation_energy_of_TiCl3(NH2)⁻_into_these_in_ωB97M-V_eV": 3.47}, {"dissociative attachment": "e⁻ + TiCl3(NH2) → TiCl3 + NH2⁻", "eV": {"ωB97M-V": 2.53, "PBE0-D3(BJ)": 2.74, "r²SCAN-D4": 2.96, "B2GP-PLYP-D3(BJ)": 2.87, "CCSD(T)": 2.82}, "agreement": "They agree on its sign, and span 0.43 eV (17% of ωB97M-V's).", "of_which_eV": {"zero-point": -0.17, "spin–orbit": 0.0}, "dissociation_energy_of_TiCl3(NH2)⁻_into_these_in_ωB97M-V_eV": 4.98}, {"ion pair": "e⁻ + TiCl3(NH2) → TiCl3⁺ + NH2⁻ + e⁻", "eV": {"ωB97M-V": 11.71, "PBE0-D3(BJ)": 11.72, "r²SCAN-D4": 11.63, "B2GP-PLYP-D3(BJ)": 11.62, "CCSD(T)": 11.68}, "agreement": "They agree on its sign, and span 0.10 eV (1% of ωB97M-V's).", "of_which_eV": {"zero-point": -0.15, "spin–orbit": 0.0}}]}], "notes": ["In ωB97M-V the lowest dissociative ionisation here is e⁻ + TiCl3(NH2) → TiCl2(NH2)⁺ + Cl + 2 e⁻, at 12.06 eV. It's the lowest in the other methods too.", "In ωB97M-V the lowest dissociative attachment here is e⁻ + TiCl3(NH2) → TiCl2(NH2) + Cl⁻, at 0.21 eV. It's the lowest in the other methods too."]}, "structures": [{"species": "TiCl3(NH2)", "spin": "singlet", "in_ωB97X-D3(BJ)": {"parts": [{"part": "Ti", "count": 1, "Hirshfeld_charge_e": 0.47}, {"part": "Cl", "count": 2, "distances_Å": {"Ti–Cl": 2.177}, "Hirshfeld_charge_e": -0.14}, {"part": "Cl", "count": 1, "distances_Å": {"Ti–Cl": 2.189}, "Hirshfeld_charge_e": -0.16}, {"part": "NH2", "count": 1, "distances_Å": {"Ti–N": 1.833}, "Hirshfeld_charge_e": -0.03}], "angles_degrees": {"Cl–Ti–Cl": [109, 110, 114], "Cl–Ti–N": [107, 109]}, "zero_point_energy_eV": 0.789, "harmonic_wavenumbers_cm⁻¹": "58 112 143 146 176 183 414 442 466 508 569 768 1517 3561 3666", "atoms_Å": "Ti 0.000 0.000 0.000; Cl -2.003 0.834 0.187; Cl 1.256 0.295 1.754; Cl 0.981 0.848 -1.763; N -0.188 -1.809 -0.227; H -0.986 -2.244 -0.672; H 0.509 -2.489 0.049"}}, {"species": "TiCl3(NH2)⁺", "spin": "doublet", "⟨S²⟩_in_ωB97M-V": 0.76, "starts_relaxed": {"by the learned potential": 24, "by DFT": 8}, "in_ωB97X-D3(BJ)": {"parts": [{"part": "Ti", "count": 1, "Hirshfeld_charge_e": 0.56, "Hirshfeld_spin": 0.0}, {"part": "Cl", "count": 2, "distances_Å": {"Ti–Cl": 2.117}, "Hirshfeld_charge_e": 0.01, "Hirshfeld_spin": 0.01}, {"part": "Cl", "count": 1, "distances_Å": {"Ti–Cl": 2.119}, "Hirshfeld_charge_e": 0.01, "Hirshfeld_spin": 0.06}, {"part": "NH2", "count": 1, "distances_Å": {"Ti–N": 2.096}, "Hirshfeld_charge_e": 0.41, "Hirshfeld_spin": 0.92}], "angles_degrees": {"Cl–Ti–Cl": [115], "Cl–Ti–N": [101, 105]}, "zero_point_energy_eV": 0.777, "harmonic_wavenumbers_cm⁻¹": "67 90 108 115 123 130 437 500 542 567 629 707 1538 3442 3533", "atoms_Å": "Ti 0.000 0.000 0.000; Cl 0.098 -1.941 0.839; Cl -1.912 0.575 -0.702; Cl 1.601 0.485 -1.300; N 0.397 1.296 1.599; H 0.045 2.254 1.679; H 0.996 1.072 2.400"}}, {"species": "TiCl3(NH2)⁻", "spin": "doublet", "⟨S²⟩_in_ωB97M-V": 0.75, "starts_relaxed": {"by the learned potential": 24, "by DFT": 9}, "in_ωB97X-D3(BJ)": {"parts": [{"part": "Ti", "count": 1, "Hirshfeld_charge_e": 0.28, "Hirshfeld_spin": 0.9}, {"part": "Cl", "count": 3, "distances_Å": {"Ti–Cl": 2.315}, "Hirshfeld_charge_e": -0.35, "Hirshfeld_spin": 0.03}, {"part": "NH2", "count": 1, "distances_Å": {"Ti–N": 1.914}, "Hirshfeld_charge_e": -0.22, "Hirshfeld_spin": 0.02}], "angles_degrees": {"Cl–Ti–Cl": [110, 112], "Cl–Ti–N": [108]}, "zero_point_energy_eV": 0.752, "harmonic_wavenumbers_cm⁻¹": "78 88 93 113 144 178 326 367 382 418 538 659 1548 3551 3644", "atoms_Å": "Ti 0.000 0.000 0.000; Cl -2.130 0.841 0.334; Cl 1.259 0.282 1.922; Cl 1.022 0.973 -1.842; N -0.147 -1.878 -0.340; H -0.902 -2.317 -0.852; H 0.574 -2.560 -0.145"}}], "notes_on_the_results": {"doubts": ["ωB97M-V is 0.57 eV from CCSD(T) for e⁻ + TiCl3(NH2) → TiCl3⁻ + NH2 (and over 0.35 eV for 3 more thresholds), so the main value is unsure.", "CCSD(T) is unsure, since its triples move it by 0.92 eV for e⁻ + TiCl3(NH2) → TiCl3⁻ + NH2 (and over 0.6 eV for the anion's vertical detachment energy and 5 more thresholds)."]}, "run_times": ["ωB97X-D3(BJ) relaxations of a neutral species, with its vibrations, and its single points in four functionals and with spin–orbit coupling, and its ions at that structure, its Hartree–Fock orbitals and its dipole in small fields, in PySCF, 5 runs (1 to 7 atoms): 20 to 742 s each on 4 vCPUs (AMD EPYC).", "CCSD(T) in a quadruple-zeta basis, in PySCF, 18 runs (4 to 7 atoms): 82 to 3,420 s each on 16 vCPUs (AMD EPYC, Intel Xeon).", "search over the ions' shapes, conformers and spins, with the learned potential OrbMol-v2, 4 runs (3 to 7 atoms): 16 to 29 s each on 4 vCPUs (AMD EPYC).", "ωB97X-D3(BJ) relaxations of a cation, with its vibrations, and its single points in four functionals and with spin–orbit coupling, in PySCF, 5 runs (1 to 7 atoms): 14 to 1,108 s each on 4 vCPUs (AMD EPYC, Intel Xeon).", "ωB97X-D3(BJ) relaxations of an anion, with its vibrations, and its single points in four functionals and with spin–orbit coupling, in PySCF, 5 runs (1 to 7 atoms): 13 to 1,298 s each on 4 vCPUs (AMD EPYC).", "CCSD(T) in a quadruple-zeta basis, in PySCF, 6 runs (1 to 3 atoms): 6 to 10 s each on 4 vCPUs (AMD EPYC)."]}